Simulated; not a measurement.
{"formula": "Li4FeCrO6", "space_group": "P1", "property": "effective masses", "method": {"name": "r²SCAN+U without spin–orbit coupling or phonons, as the bare bands' conductivity masses, averaged over each edge's carriers at 300 K", "program": "The DFT code and BoltzTraP2 26.3.1"}, "notes": ["A carrier's mass is the harmonic mean over directions.", "The distance to the next band is the least at one k-point, among the states within 0.1 eV of the edge.", "The moments are held in their order, which a real crystal may have lost at 300 K. Another order, even of nearly the same energy, can halve or double a heavy mass.", "These masses can depend strongly on the U, and with the same U two codes differed by a quarter in one of our tests. Real carriers in such a crystal may hop as small polarons, which are left out.", "The remaining notes are on the crystal's structure and ground state.", "In our tests on oxides, the gap in r²SCAN with a U missed measured ones by 0.5 eV on average, and was about as often too wide as too narrow.", "r²SCAN+U can choose the wrong magnetic order, or give one to a crystal that really has none.", "With a U, an order of the d orbitals can distort a crystal far more than it really does."], "caution": "Some of these results are doubtful; see the notes after them.", "values": {"electron_mass_mₑ": 9.3, "electron_masses_by_direction_mₑ": {"at 14° from [110]": 5.5, "at 20° from [1−11]": 10, "at 14° from [1−1−1]": 22}, "electron_density_of_states_mass_mₑ": 7.5, "effective_density_of_conduction_states_at_300_K_per_cm3": 5.2e+20, "distance_to_the_next_conduction_band_of_its_spin_eV": 0.12, "hole_mass_mₑ": 6.0, "hole_masses_by_direction_mₑ": {"at 17° from [1−11]": 3.5, "at 11° from [111]": 5.5, "at 7° from [10−1]": 30}, "hole_density_of_states_mass_mₑ": 8.4, "effective_density_of_valence_states_at_300_K_per_cm3": 6.1e+20, "distance_to_the_next_valence_band_of_its_spin_eV": 0.09}, "structure": {"cell": {"a": 4.913, "b": 4.956, "c": 5.013, "alpha": 71.01, "beta": 79.56, "gamma": 61.85}, "sites": [["Li", "1a", 0, 0, 0], ["Li", "1a", 0.002, 0.5042, 0.5076], ["Li", "1a", 0.3189, 0.337, 0.0123], ["Li", "1a", 0.6732, 0.66, 0.0052], ["Fe", "1a", 0.3323, 0.8358, 0.5053], ["Cr", "1a", 0.6726, 0.1802, 0.5076], ["O", "1a", 0.0068, 0.776, 0.7315], ["O", "1a", 0.3565, 0.5739, 0.2873], ["O", "1a", 0.3582, 0.0614, 0.7299], ["O", "1a", 0.637, 0.929, 0.2852], ["O", "1a", 0.6576, 0.3947, 0.7433], ["O", "1a", 0.9808, 0.2323, 0.2659]], "relaxed_in": "r²SCAN+U (U = 2.5 eV on Fe and 1 eV on Cr)", "starting_structure": "a calculated one from the Open Quantum Materials Database"}, "ground_state": {"method": "r²SCAN+U", "program": "dft", "energy_above_hull_meV_per_atom": 50, "magnetic_order": "antiferromagnetic"}, "notes_on_the_results": {"notes": ["The gap of these bands, 0.99 eV, is well under HSE06's, 2.27, but HSE06 can overstate the gaps of such compounds, so either may be the nearer.", "The magnetic cell is twice as large as the crystal's primitive cell. That folds the bands, so the next band can be the same one, brought from another wavevector.", "The remaining notes are on the crystal's structure and ground state.", "The crystal's relaxation began in space group C2 with 12 atoms in the primitive cell, and didn't keep that symmetry."], "on_the_method": {"known_error": "We have no test on magnets or on bands as narrow as its electrons' and holes', whose masses depend strongly on the functional and the U, and whose real carriers often hop as small polarons."}}, "run_times": {"this_property": ["r²SCAN+U single point with band energies, 5 runs (24 atoms, 256 k-points, spin-polarised): from 67 s (bands at 1 k-point) to 2.6 min (bands at 320 k-points) on 16 vCPUs (Intel Xeon), summing to 9.4 min.", "BoltzTraP2, band interpolation and Boltzmann transport (24 atoms, 10 bands, 389 irreducible k-points): 6 s on 4 vCPUs (AMD EPYC).", "Together these used 2.5 vCPU-hours."]}}